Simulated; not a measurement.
{"formula": "KMn(CN)3", "space_group": "P2_1/c", "property": "electric field gradients and quadrupole couplings", "method": {"name": "r²SCAN", "program": "dft", "known_error": "In our tests on 74 crystals, none a known magnet or with a U, 83 quadrupole couplings lay typically 10% from the measured ones, but small ones can be far off, and in four salts with nearly degenerate d orbitals Fe's Mössbauer splittings were mostly 1.6 to 3 times too large."}, "notes": ["The gradients are for atoms at rest. Vzz is the tensor's principal value of largest size. A coupling is the size of eQVzz/h, for the isotope's tabulated quadrupole moment Q (Stone, IAEA, INDC(NDS)-0833, 2021). A site's number counts its element's sites in the structure's order.", "The gradients are those of the magnetic state, whose order, uneven filling of the orbitals or slight distortion can give a site a gradient or an asymmetry that the structure's symmetry forbids. Where it makes a site's atoms differ, the largest is given. An NQR line leaves out the hyperfine field of that order, which would split it.", "The remaining notes are on the crystal's structure and ground state.", "r²SCAN can choose the wrong magnetic order, or give one to a crystal that really has none."], "caution": "Some of these results are doubtful; see the notes after them.", "structure": {"cell": {"a": 6.777, "b": 7.376, "c": 11.997, "beta": 123.34}, "sites": [["K", "4e", 0.2178, 0.0769, 0.7447], ["Mn", "2a", 0, 0, 0], ["Mn", "2d", 0.5, 0, 0.5], ["C", "4e", 0.2384, 0.1485, 0.4646], ["C", "4e", 0.3182, 0.7202, 0.9611], ["C", "4e", 0.3836, 0.0179, 0.3137], ["N", "4e", 0.0807, 0.2414, 0.4434], ["N", "4e", 0.205, 0.648, 0.4378], ["N", "4e", 0.3122, 0.032, 0.2002]], "relaxed_in": "r²SCAN", "starting_structure": "a measured one from the Crystallography Open Database"}, "values": {"sites": {"K": {"Vzz_1e21_V_per_m2": -0.76, "asymmetry": 0.54, "isotope": "39K", "quadrupole_coupling_size_MHz": 1.11, "highest_NQR_line_MHz": 0.583}, "Mn1": {"Vzz_1e21_V_per_m2": 1.12, "asymmetry": 0.52, "Vzz_axis": "towards a neighbouring N", "isotope": "55Mn", "quadrupole_coupling_size_MHz": 8.92, "highest_NQR_line_MHz": 2.55}, "Mn2": {"Vzz_1e21_V_per_m2": -7.11, "asymmetry": 0.93, "Vzz_axis": "at 32° to its shortest bond (to C)", "isotope": "55Mn", "quadrupole_coupling_size_MHz": 56.7, "highest_NQR_line_MHz": 15.2}, "C1": {"Vzz_1e21_V_per_m2": -6.48, "asymmetry": 0.03}, "C2": {"Vzz_1e21_V_per_m2": -6.53, "asymmetry": 0.05}, "C3": {"Vzz_1e21_V_per_m2": -6.5, "asymmetry": 0.04}, "N1": {"Vzz_1e21_V_per_m2": -5.9, "asymmetry": 0.19, "isotope": "14N", "quadrupole_coupling_size_MHz": 2.92, "highest_NQR_line_MHz": 2.33}, "N2": {"Vzz_1e21_V_per_m2": -5.92, "asymmetry": 0.2, "isotope": "14N", "quadrupole_coupling_size_MHz": 2.93, "highest_NQR_line_MHz": 2.34}, "N3": {"Vzz_1e21_V_per_m2": -5.85, "asymmetry": 0.21, "isotope": "14N", "quadrupole_coupling_size_MHz": 2.89, "highest_NQR_line_MHz": 2.32}}}, "ground_state": {"method": "r²SCAN", "program": "dft", "energy_above_hull_meV_per_atom": 138, "magnetic_order": "ferrimagnetic", "kind_of_order_is_decided_in_this_method": false}, "notes_on_the_results": {"notes": ["By Löwdin's projections, Mn1's d orbitals hold 5.17 electrons, and dxy + dx²−y² − (dxz + dyz)/2 − dz² is +0.02, with z along the axis of Vzz; Mn2's d orbitals hold 5.80 electrons, and dxy + dx²−y² − (dxz + dyz)/2 − dz² is −0.40, with z along the axis of Vzz. These counts move charge from anions to cations, so they compare only between sites with like neighbours, and to about 0.03 electron. A positive imbalance makes Vzz more positive, but uneven p orbitals, which aren't counted, often outweigh it.", "Where the asymmetry is near 1, Vzz's sign and axis say little.", "The remaining notes are on the crystal's structure and ground state.", "The magnetic order is undecided, since the lowest states are too close to rank with confidence.", "Against the structure on which the magnetic orders were first compared, the lowest one's relaxation strains the crystal by up to 3.0% and shifts atoms by up to 0.08 Å.", "Calculated moments can open a gap as narrow as this crystal's in one that is really a metal, as r²SCAN's do in TaSe₂, though a real gap may also be wider."]}, "run_times": {"this_property": ["r²SCAN single point with electric field gradients (32 atoms, 90 k-points, spin-polarised): 83 s on 16 vCPUs (AMD EPYC).", "r²SCAN single point (32 atoms, 90 k-points, spin-polarised): 87 s on 16 vCPUs (AMD EPYC).", "Together these used 45 vCPU-minutes."]}}